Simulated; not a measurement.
{"formula": "YAgS2", "space_group": "P2/m", "property": "band gap", "method": {"name": "HSE06, without phonons or spin–orbit coupling, but for the values that name the coupling", "program": "dft", "known_error": "In our tests on 80 compounds of Cu or Ag, HSE06 missed the measured gap by 0.35 eV on average, and was usually too narrow."}, "notes": ["Coordinates of k are in the reciprocal axes of the conventional cell."], "caution": "The crystal's structure or ground state is in some doubt; see the notes after the results.", "values": {"band_gap_eV": 2.99, "gap_type": "direct", "valence_top_at": "Γ", "conduction_bottom_at": "Γ", "least_direct_gap_eV": 2.99, "band_gap_with_spin_orbit_eV": 2.98}, "structure": {"cell": {"a": 6.668, "b": 4.029, "c": 6.958, "beta": 91.64}, "sites": [["Ag", "2m", 0.415, 0, 0.704], ["Y", "1a", 0, 0, 0], ["Y", "1f", 0, 0.5, 0.5], ["S", "2m", 0.2166, 0, 0.3396], ["S", "2n", 0.2234, 0.5, 0.8414]], "relaxed_in": "r²SCAN", "starting_structure": "a calculated one from the Alexandria database"}, "ground_state": {"method": "r²SCAN", "program": "dft", "energy_above_hull_meV_per_atom": 13, "band_gap_eV": 2.36, "magnetic_order": "none"}, "notes_on_the_results": {"notes": ["The conduction bands are as low at the zone-boundary point k = (0.5, 0, 0), to within 0.01 eV.", "The gap with spin–orbit coupling is HSE06's, less the 0.01 eV that the coupling takes from the gap in r²SCAN on this structure.", "The remaining notes are on the crystal's structure and ground state.", "The crystal lies 13 meV per atom above another structure of this formula, one built by analogy with a form of YCuS₂, in space group Pnma."]}, "run_times": {"this_property": ["HSE06 single point with band energies (8 atoms, 54 k-points, bands at 4 k-points): 18 s on 16 vCPUs (Intel Xeon).", "r²SCAN+SOC single point with band energies (8 atoms, 48 k-points, with a search for the band edges over many further k-points): 17 s on 16 vCPUs (Intel Xeon).", "Together these used 9.3 vCPU-minutes.", "Of these, the runs added for a study of the band edges with spin–orbit coupling (methods run: r²SCAN+SOC) used 4.5 vCPU-minutes.", "A calculation may also rest on runs that weren't added for it."]}}